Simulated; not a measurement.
{"formula": "HfTa5C5", "space_group": "C2/m", "property": "plasma frequency and Fermi velocity", "method": {"name": "r²SCAN", "program": "The DFT code and BoltzTraP2 26.3.1", "known_error": "In our tests on 28 metals, its plasma frequencies missed the measured ones by 13% in the median and were mostly too high, most of all in the magnets Fe and FeSn, at 1.7 and 2.6 times the measured."}, "notes": ["BoltzTraP2 interpolated the bands from 1146 irreducible k-points. The sums over the Fermi surface are at 300 K, without spin–orbit coupling. The plasma frequency is Drude's, unscreened. All electrons are taken to have one mean free path λ, which isn't calculated. Correlations that make electrons heavier are left out."], "structure": {"cell": {"a": 9.957, "b": 4.504, "c": 6.282, "beta": 108.58}, "sites": [["Hf", "2a", 0, 0, 0], ["Ta", "2c", 0, 0, 0.5], ["Ta", "4i", 0.3286, 0, 0.6682], ["Ta", "4i", 0.3301, 0, 0.1634], ["C", "2b", 0, 0.5, 0], ["C", "4i", 0.1679, 0, 0.3379], ["C", "4i", 0.1707, 0, 0.8327]], "relaxed_in": "r²SCAN", "starting_structure": "a calculated one from the Alexandria database"}, "values": {"plasma_frequency_eV": 3.85, "rms_fermi_velocity_1e5_m_per_s": 4.96, "resistivity_times_mean_free_path_1e-16_ohm_m2": 18.1, "lowest_plasma_frequency_eV": 3.41, "highest_plasma_frequency_eV": 4.13, "resistivity_times_mean_free_path_along_best_axis_1e-16_ohm_m2": 16.3, "resistivity_times_mean_free_path_along_worst_axis_1e-16_ohm_m2": 21.1}, "ground_state": {"method": "r²SCAN", "program": "dft", "energy_above_hull_meV_per_atom": 32, "magnetic_order": "none"}, "notes_on_the_results": {"notes": ["The plasma frequency is 4.13 eV at 8° from the normal to the ab plane, 3.99 along b and 3.41 at 8° from a, with a root mean square of 3.85.", "The resistivity times λ is 16.3 × 10⁻¹⁶ Ω m² normal to the ab plane, 17.7 along b and 21.1 along a, with a harmonic mean of 18.1."]}, "run_times": {"this_property": ["r²SCAN single point with band energies, 5 runs (11 atoms, 384 k-points): from 9 s (bands at 152 k-points) to 20 s (bands at 1,146 k-points) on 16 vCPUs (AMD EPYC), summing to 75 s.", "BoltzTraP2, band interpolation and Boltzmann transport, 3 runs (11 atoms, 5 bands): from 6 s (152 irreducible k-points) to 9 s (1,146 irreducible k-points) on 4 vCPUs (AMD EPYC), summing to 22 s.", "Together these used 21 vCPU-minutes."]}}